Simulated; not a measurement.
{"formula": "Sr2MgMoO6", "space_group": "Fm-3m", "property": "effective masses", "method": {"name": "r²SCAN without spin–orbit coupling or phonons, as the bare bands' conductivity masses, averaged over each edge's carriers at 300 K", "program": "The DFT code and BoltzTraP2 26.3.1", "known_error": "In our tests against HSE06 with spin–orbit coupling, r²SCAN's mean masses were 8% off for the electrons of 12 semiconductors and 13% off for the holes of nine, which were mostly too light."}, "notes": ["The distance to the next band is the least at one k-point, among the states within 0.1 eV of the edge.", "The remaining notes are on the crystal's structure and ground state.", "A measured crystal that otherwise matches it is reported with a distortion to a lower symmetry, which the calculated one lacks.", "The gap in r²SCAN is typically 20 to 30% too narrow, by our tests."], "structure": {"cell": {"a": 7.897}, "sites": [["Sr", "8c", 0.25, 0.25, 0.25], ["Mg", "4a", 0, 0, 0], ["Mo", "4b", 0.5, 0.5, 0.5], ["O", "24e", 0.2582, 0, 0]], "relaxed_in": "r²SCAN", "starting_structure": "a calculated one from the Materials Project"}, "values": {"electron_mass_mₑ": 1.2, "electron_density_of_states_mass_mₑ": 3.5, "effective_density_of_conduction_states_at_300_K_per_cm3": 1.6e+20, "conduction_bottom_at": "X", "distance_to_the_next_conduction_band_eV": 0.5, "hole_mass_mₑ": 2.0, "hole_density_of_states_mass_mₑ": 5.7, "effective_density_of_valence_states_at_300_K_per_cm3": 3.4e+20, "valence_top_at": "Γ", "distance_to_the_next_valence_band_eV": 0.0}, "ground_state": {"method": "r²SCAN", "program": "dft", "energy_above_hull_meV_per_atom": 5, "magnetic_order": "none"}, "notes_on_the_results": {"notes": ["Three bands meet at the valence top, to within 5 meV.", "The remaining notes are on the crystal's structure and ground state.", "The crystal lies 5 meV per atom above another structure of this formula, in space group I4/m."]}, "run_times": {"this_property": ["r²SCAN single point with band energies, 3 runs (10 atoms, 4×4×4 k-mesh): from 5 s (bands at 22 k-points) to 15 s (bands at 121 k-points) on 4 vCPUs, summing to 25 s.", "r²SCAN single point with band energies, 3 runs (10 atoms, 4×4×4 k-mesh): from 8 s (bands at 206 k-points) to 8 s (bands at 320 k-points) on 16 vCPUs (AMD EPYC), summing to 24 s.", "BoltzTraP2, band interpolation and Boltzmann transport (10 atoms, 6 bands, 321 irreducible k-points): 6 s on 4 vCPUs (AMD EPYC).", "Together these used 8.5 vCPU-minutes."]}}